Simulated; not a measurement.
{"material": "amorphous SiO₂/largely crystalline HfO₂ with an oxide layer of 50% Dy and 50% P", "family": "dipole layers between amorphous silica and largely crystalline hafnia", "design": {"dopant": "Dy", "codopant": "P", "share": 50}, "added_cations_1e14_per_cm2": {"Dy": 3.63, "P": 3.63}, "method": "Learned potentials made this structure. NEP89 quenched the two films, and PET-MAD relaxed them, and then, with every mass set to 25 u, melted the middle of the stack at 5000 K, held it at 3200 K for 4.5 ps, cooled it to 1400 K in 9 ps and then to 100 K, and relaxed it. r²SCAN in our DFT code at 500 eV (PAW, Γ point, dipole correction) then relaxed it for up to 12 steps, towards 0.12 eV/Å. Atoms tagged 0 stayed where the potentials put them, and those tagged 2 moved as one body. The undoped stacks' and crystalline oxides' values were calculated beforehand in our DFT code, with the same PAW files. A threshold shift is the vacuum step of a blank, which is the same stack with a layer of HfO₂, less this stack's. The learned potential is poor for open 4f shells, so it melted Y in place of Dy, and only the DFT relaxation tells the two apart. There Dy is trivalent, with its 4f electrons held in the core, so their levels are left out of the gap. In trials with P alone, no chain of bonds joined the silica to the hafnia in 3 of 16 cells. The shift of such a cell is that of two separate faces with the oxide between them, and not of a bonded gate stack.", "check_against_measurements": "This method missed its check: for six elements, differences between mean shifts were 0.32 V off, where 0.25 was allowed and predicting no change gives 0.44. That supports a large change's direction, and not its size. The other quantities are unchecked. Measured with Dy alone, in other stacks: about −0.25 V from a 1 nm cap, of which an unknown share reached the interface (Van Elshocht et al., Journal of Vacuum Science and Technology B 27, 209, 2009). No measured shift was compared for P.", "limits": "There is no silicon channel, gate metal or fixed charge, and the layer was put at the interface by hand. The potentials have no explicit long-range electrostatics. PET-MAD's energies favour large dipoles more than r²SCAN's do, so it probably exaggerates differences between layers. The slab's free faces can set its gap. The melt's height is fixed by an assumed volume for each oxide, which the added thickness mostly repeats.", "note": "This is one small glass. Its step scatters from glass to glass by 0.6 to 1.2 V, depending on the layer, so only the mean of many is a prediction. A state's shares are as our DFT code divides it among the atoms, and another division would give other shares.", "caution": "Some of these results are doubtful; see the notes after them.", "zero_of_the_shifts": "The blank only adds HfO₂ to HfO₂, which should shift nothing, yet its vacuum step lies 0.26 ± 0.05 V from that of the stack with no layer, for an unknown cause. So the zero of these shifts is unsure by about that much, and those from the blank were mostly more negative than the measured ones. This layer's mean shift is negative from the blank and positive from the stack with no layer, so the calculation doesn't show which way it moves a threshold.", "threshold_shift_of_all_cells_V": {"mean": -0.204, "standard_error": 0.08, "cells": 128, "mean_from_the_stack_with_no_layer": 0.061}, "r2SCAN": {"vacuum_step_hafnia_less_silica_eV": -2.116, "slab_gap_eV": 3.569, "highest_filled_state_shares": {"O": 0.96, "Si": 0.03, "Hf": 0.0, "P": 0.0, "Dy": 0.01}, "lowest_empty_state_shares": {"O": 0.43, "Si": 0.0, "Hf": 0.56, "P": 0.0, "Dy": 0.0}, "threshold_shift_V": 0.84, "largest_force_left_eV_per_angstrom": 0.095, "dopants": {"Dy": {"effective_coordination_number": 5.43, "oxygen_bond_angstrom": 2.284, "share_of_its_oxygens_on_Si": 0.23, "share_of_its_oxygens_on_Hf": 0.64}, "P": {"effective_coordination_number": 3.96, "oxygen_bond_angstrom": 1.543, "share_of_its_oxygens_on_Si": 0.12, "share_of_its_oxygens_on_Hf": 0.69}}, "Si_O_Si_bridges": 43, "oxygens_on_one_Si": 10, "O_O_bonds": 0}, "structure_from_the_learned_potentials": {"cell_angstrom": [10.5, 10.5, 30.0], "elements": "O O O O O O Si O Si Si Si O O O O O Si Si Si O O O O O O Si Si Si O O O Si O O O O Si O O O O Si O O O O Si Si O O Si Si O O Si O O O O O Si Si Si Si O O O Si O O O Si O O Hf O O Hf Hf Hf O O O Hf O O O O Hf O O O Hf O O Hf O O O O Hf O Hf O O Hf O O O O O O Hf Hf Hf O Hf Hf O O O Hf Hf O Hf O O O Hf O Hf O O O O O O O O Hf Hf O O Hf P O O O O O O O Dy O O O Dy O P O O Dy P Dy O O P O", "tags": "010001100100101110101101100111011110100001101111011100001100000110101010222211121121122122122121222111221222211122111111122211121211212121222211111111111111111111111111", "positions_angstrom": [[2.609, 7.785, 8.315], [5.387, 0.523, 14.75], [5.663, 5.964, 8.532], [4.306, 8.141, 6.367], [8.296, 1.01, 6.204], [7.643, 0.751, 12.718], [6.212, 1.128, 13.43], [8.242, 5.737, 7.527], [5.286, 4.387, 8.466], [9.844, 4.36, 11.681], [10.488, 8.053, 6.481], [6.395, 3.799, 7.457], [3.134, 3.019, 11.639], [2.153, 3.563, 5.747], [5.346, 3.828, 9.968], [1.017, 9.75, 9.662], [2.3, 4.423, 11.437], [8.825, 5.439, 6.041], [1.319, 8.216, 9.186], [3.838, 4.085, 7.804], [4.281, 1.067, 10.052], [3.352, 5.687, 11.582], [0.274, 1.742, 6.037], [6.666, 5.615, 12.018], [7.362, 8.072, 11.884], [6.728, 1.001, 6.534], [0.624, 3.317, 6.281], [6.014, 8.89, 11.482], [7.831, 6.77, 9.79], [9.576, 0.75, 10.89], [6.477, 1.127, 8.162], [5.545, 0.336, 9.278], [0.895, 4.428, 12.258], [6.424, 10.043, 10.394], [6.861, 2.116, 16.594], [6.797, 8.0, 7.551], [0.748, 3.466, 9.368], [1.538, 8.068, 5.963], [9.853, 0.628, 8.231], [2.889, 5.972, 6.292], [6.051, 10.086, 6.11], [3.265, 7.355, 11.462], [1.083, 1.909, 9.725], [4.785, 4.361, 5.387], [5.23, 1.829, 12.31], [1.928, 4.43, 9.875], [3.803, 1.519, 11.538], [0.119, 0.596, 9.643], [9.567, 6.902, 5.743], [9.896, 3.958, 10.107], [9.058, 1.408, 12.274], [7.765, 6.555, 11.396], [9.976, 4.324, 5.711], [4.895, 9.647, 8.432], [7.15, 6.618, 8.344], [6.222, 2.207, 5.55], [3.11, 8.049, 12.917], [1.866, 7.574, 10.612], [7.487, 4.775, 5.278], [0.604, 3.731, 7.835], [3.409, 4.463, 6.27], [5.507, 8.925, 7.113], [6.265, 3.812, 5.836], [7.573, 2.929, 15.414], [4.735, 7.938, 10.964], [0.049, 7.833, 8.133], [6.716, 2.641, 14.046], [2.859, 7.511, 6.732], [9.185, 5.83, 11.856], [9.984, 9.557, 6.132], [9.055, 3.052, 12.304], [9.77, 0.587, 6.624], [8.911, 3.62, 22.708], [1.918, 8.871, 22.715], [7.162, 10.285, 23.193], [3.662, 1.225, 24.722], [4.102, 2.288, 20.515], [3.685, 9.673, 13.829], [5.224, 0.743, 19.983], [5.413, 2.372, 24.296], [7.486, 4.462, 15.846], [0.132, 8.025, 16.448], [3.667, 8.916, 24.673], [2.105, 9.202, 20.326], [9.165, 8.419, 19.136], [1.915, 6.15, 22.905], [7.164, 6.476, 24.718], [3.795, 7.638, 20.555], [7.163, 5.035, 23.192], [1.914, 3.622, 22.711], [1.679, 4.304, 19.74], [5.416, 3.618, 22.709], [3.663, 10.284, 23.197], [9.922, 4.389, 18.567], [8.913, 8.869, 22.712], [2.035, 7.721, 16.596], [0.165, 6.476, 24.72], [5.412, 0.898, 22.908], [7.164, 1.226, 24.718], [6.743, 2.102, 20.047], [5.897, 5.112, 16.838], [5.496, 4.547, 18.688], [8.912, 2.373, 24.293], [3.665, 3.667, 24.667], [3.828, 5.007, 21.02], [1.916, 7.62, 24.298], [1.914, 0.899, 22.907], [0.163, 1.227, 24.72], [3.665, 6.474, 24.718], [4.597, 0.799, 18.066], [5.472, 8.792, 18.932], [7.525, 7.288, 20.896], [0.164, 10.286, 23.196], [3.664, 5.035, 23.192], [9.573, 7.636, 20.854], [1.19, 7.303, 20.279], [5.492, 3.796, 20.468], [6.012, 0.357, 16.788], [7.244, 4.655, 21.058], [7.528, 10.225, 17.883], [1.561, 5.678, 17.838], [5.414, 7.622, 24.294], [1.914, 2.372, 24.296], [0.163, 8.917, 24.671], [5.826, 8.175, 20.846], [10.235, 0.197, 18.069], [10.155, 5.438, 21.089], [8.914, 0.896, 22.905], [2.773, 6.176, 19.695], [5.412, 8.87, 22.709], [9.286, 9.231, 17.272], [6.828, 10.048, 20.943], [5.414, 6.147, 22.903], [1.935, 0.621, 19.644], [7.161, 8.918, 24.668], [2.611, 6.194, 15.319], [7.164, 3.669, 24.67], [10.01, 2.234, 20.511], [0.161, 3.668, 24.667], [0.163, 5.036, 23.193], [8.914, 7.622, 24.296], [8.914, 6.148, 22.906], [0.063, 9.664, 21.054], [9.059, 3.974, 20.458], [9.897, 1.041, 14.998], [5.242, 8.877, 16.478], [5.121, 6.143, 15.192], [6.472, 6.966, 17.532], [10.107, 0.936, 13.448], [3.776, 4.48, 13.807], [0.763, 1.072, 15.6], [2.168, 8.92, 18.286], [1.856, 0.649, 17.487], [5.501, 9.717, 12.791], [4.078, 4.301, 16.295], [3.003, 0.488, 12.487], [5.289, 4.154, 12.114], [1.376, 3.024, 17.655], [0.952, 4.313, 18.322], [2.676, 9.339, 15.541], [3.867, 10.129, 21.096], [8.875, 0.411, 19.865], [3.826, 5.274, 15.092], [1.877, 2.379, 20.77], [8.997, 10.402, 15.481], [9.134, 2.401, 15.221], [5.277, 7.923, 17.665], [3.985, 7.038, 17.798]]}, "structure_after_r2SCAN": {"cell_angstrom": [10.5, 10.5, 30.0], "elements": "O O O O O O Si O Si Si Si O O O O O Si Si Si O O O O O O Si Si Si O O O Si O O O O Si O O O O Si O O O O Si Si O O Si Si O O Si O O O O O Si Si Si Si O O O Si O O O Si O O Hf O O Hf Hf Hf O O O Hf O O O O Hf O O O Hf O O Hf O O O O Hf O Hf O O Hf O O O O O O Hf Hf Hf O Hf Hf O O O Hf Hf O Hf O O O Hf O Hf O O O O O O O O Hf Hf O O Hf P O O O O O O O Dy O O O Dy O P O O Dy P Dy O O P O", "tags": "010001100100101110101101100111011110100001101111011100001100000110101010222211121121122122122121222111221222211122111111122211121211212121222211111111111111111111111111", "positions_angstrom": [[2.609, 7.785, 8.315], [5.75, 0.802, 14.716], [5.663, 5.964, 8.532], [4.306, 8.141, 6.367], [8.296, 1.01, 6.204], [7.773, 0.987, 12.788], [6.47, 1.615, 13.524], [8.242, 5.737, 7.527], [5.286, 4.387, 8.466], [9.956, 4.476, 11.656], [10.488, 8.053, 6.481], [6.395, 3.799, 7.457], [3.238, 3.121, 11.71], [2.153, 3.563, 5.747], [5.354, 3.856, 9.972], [1.047, 9.771, 9.634], [2.379, 4.482, 11.408], [8.825, 5.439, 6.041], [1.316, 8.226, 9.174], [3.838, 4.085, 7.804], [4.376, 1.163, 10.081], [3.39, 5.76, 11.605], [0.274, 1.742, 6.037], [6.866, 5.664, 12.032], [7.467, 8.136, 11.825], [6.728, 1.001, 6.534], [0.624, 3.317, 6.281], [6.037, 8.853, 11.521], [7.875, 6.789, 9.76], [9.642, 0.796, 10.894], [6.477, 1.127, 8.162], [5.561, 0.332, 9.288], [0.995, 4.523, 12.242], [6.378, 10.063, 10.468], [7.258, 2.401, 16.558], [6.797, 8.0, 7.551], [0.814, 3.492, 9.36], [1.538, 8.068, 5.963], [9.853, 0.628, 8.231], [2.889, 5.972, 6.292], [6.051, 10.086, 6.11], [3.252, 7.424, 11.456], [1.124, 1.93, 9.706], [4.785, 4.361, 5.387], [5.412, 2.04, 12.346], [2.031, 4.423, 9.849], [3.982, 1.662, 11.572], [0.156, 0.622, 9.624], [9.567, 6.902, 5.743], [9.992, 4.054, 10.092], [9.212, 1.532, 12.266], [7.904, 6.634, 11.368], [9.976, 4.324, 5.711], [4.895, 9.647, 8.432], [7.15, 6.618, 8.344], [6.222, 2.207, 5.55], [3.015, 8.177, 12.869], [1.852, 7.575, 10.596], [7.487, 4.775, 5.278], [0.604, 3.731, 7.835], [3.409, 4.463, 6.27], [5.507, 8.925, 7.113], [6.265, 3.812, 5.836], [7.939, 3.271, 15.41], [4.749, 7.927, 10.953], [0.049, 7.833, 8.133], [6.981, 3.087, 14.065], [2.859, 7.511, 6.732], [9.349, 5.966, 11.81], [9.984, 9.557, 6.132], [9.197, 3.166, 12.284], [9.77, 0.587, 6.624], [9.531, 3.818, 22.69], [2.538, 9.068, 22.697], [7.782, 10.482, 23.175], [4.282, 1.422, 24.704], [4.732, 2.456, 20.48], [3.799, 9.715, 13.776], [5.846, 0.912, 19.903], [6.033, 2.569, 24.278], [7.941, 4.787, 15.898], [0.49, 8.259, 16.494], [4.287, 9.114, 24.655], [2.68, 9.435, 20.315], [9.667, 8.72, 19.185], [2.534, 6.347, 22.887], [7.784, 6.673, 24.699], [4.368, 7.815, 20.585], [7.783, 5.232, 23.174], [2.534, 3.819, 22.693], [2.282, 4.478, 19.685], [6.036, 3.816, 22.691], [4.283, 10.481, 23.178], [10.495, 4.584, 18.564], [9.533, 9.066, 22.693], [2.384, 7.934, 16.66], [0.785, 6.673, 24.702], [6.032, 1.095, 22.89], [7.784, 1.424, 24.7], [7.362, 2.284, 20.007], [6.354, 5.476, 16.867], [6.071, 4.827, 18.708], [9.532, 2.57, 24.275], [4.285, 3.864, 24.649], [4.417, 5.178, 21.012], [2.536, 7.818, 24.279], [2.534, 1.096, 22.889], [0.783, 1.424, 24.702], [4.285, 6.671, 24.7], [5.116, 1.052, 18.028], [5.935, 9.076, 18.974], [8.104, 7.482, 20.915], [0.783, 10.483, 23.178], [4.284, 5.232, 23.173], [10.16, 7.871, 20.844], [1.749, 7.522, 20.292], [6.1, 3.976, 20.448], [6.461, 0.61, 16.711], [7.848, 4.832, 21.052], [7.922, 10.489, 17.925], [2.079, 5.913, 17.847], [6.034, 7.819, 24.275], [2.534, 2.569, 24.277], [0.783, 9.114, 24.653], [6.411, 8.37, 20.843], [10.684, 0.416, 18.046], [10.782, 5.597, 21.085], [9.533, 1.093, 22.887], [3.347, 6.376, 19.715], [6.032, 9.067, 22.69], [9.651, 9.484, 17.288], [7.436, 10.239, 20.945], [6.034, 6.344, 22.885], [2.485, 0.823, 19.583], [7.781, 9.115, 24.65], [3.053, 6.502, 15.357], [7.784, 3.866, 24.651], [10.634, 2.435, 20.516], [0.78, 3.866, 24.648], [0.783, 5.234, 23.175], [9.534, 7.819, 24.278], [9.534, 6.346, 22.887], [0.667, 9.895, 21.049], [9.662, 4.161, 20.45], [10.18, 1.274, 14.963], [5.611, 9.155, 16.515], [5.55, 6.423, 15.165], [6.991, 7.332, 17.529], [10.304, 1.073, 13.413], [4.108, 4.717, 13.907], [1.053, 1.302, 15.542], [2.663, 9.099, 18.306], [2.271, 0.835, 17.406], [5.536, 9.443, 12.928], [4.533, 4.642, 16.381], [3.212, 0.617, 12.513], [5.348, 4.362, 12.078], [1.914, 3.243, 17.585], [1.519, 4.513, 18.293], [2.981, 9.578, 15.626], [4.465, 10.339, 21.068], [9.429, 0.65, 19.905], [4.253, 5.559, 15.146], [2.517, 2.576, 20.736], [9.271, 10.673, 15.527], [9.453, 2.664, 15.126], [5.742, 8.22, 17.697], [4.534, 7.233, 17.857]]}, "notes_on_the_results": {"known_limit": "Where our DFT code holds a lanthanide's 4f shell in the core, it uses pslibrary's PAW files with an added f projector. That projector was set by agreement with VASP, so a repeat in VASP isn't wholly independent. "}, "run_times": ["melt and quench of 2 cells with the learned potential PET-MAD, 64 runs (168 atoms): 2,572 to 6,268 s each on 4 vCPUs (AMD EPYC, Intel Xeon).", "r²SCAN relaxation in our DFT code, 128 runs (168 atoms): 143 to 1,090 s each on 16 vCPUs (AMD EPYC, Intel Xeon).", "HSE06 single point in our DFT code, 4 runs (168 atoms): 658 to 1,428 s each on 16 vCPUs (AMD EPYC, Intel Xeon)."]}